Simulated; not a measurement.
{"formula": "Ca2PdSn", "space_group": "Amm2", "property": "band gap", "method": {"name": "HSE06, without phonons or spin–orbit coupling", "program": "dft", "known_error": "In our tests HSE06 closed several narrow gaps, of up to 0.3 eV, and an optical one of 0.75 eV. A zero can also be false where the real crystal has a lower symmetry."}, "values": {"band_gap_eV": 0.0, "band_gap_with_spin_orbit_eV": null}, "structure": {"cell": {"a": 4.383, "b": 4.708, "c": 10.747}, "sites": [["Ca", "2a", 0, 0, 0], ["Ca", "2b", 0.5, 0, 0.2845], ["Pd", "2a", 0, 0, 0.7192], ["Sn", "2b", 0.5, 0, 0.5823]], "relaxed_in": "r²SCAN", "starting_structure": "a guess, made by putting other elements into a known structure and scaling its cell"}, "ground_state": {"method": "r²SCAN", "program": "dft", "energy_above_hull_meV_per_atom": 128, "band_gap_eV": 0.0, "band_gap_with_spin_orbit_eV": 0.0, "magnetic_order": "none"}, "notes_on_the_results": {"notes": ["HSE06 with spin–orbit coupling wasn't run, since so plain a metal would have no gap with it either."]}, "run_times": {"this_property": ["HSE06 single point with band energies (4 atoms, 162 k-points, bands at 7 k-points): 14 s on 16 vCPUs (AMD EPYC)."]}}